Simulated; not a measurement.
{"series": "A molecule breaks one of a surface atom's bonds (the etchant: HF; the surface: α-cristobalite SiO₂(101) with 4.9 single silanols per nm²; the site: 1; the bond: to *O (a back bond); the atom's end groups: F₂; the atom's bonds to the solid: 2; the earlier steps: 1 × HF; the reacting element: Hf)", "what_changes": "the proton's relay", "about": "These values are gathered from the members' own records, and the series may have further members that aren't given here. A pair of members is compared in the methods that have both. The methods disagree on it if two put it in opposite orders, each by more than any stated margin, and it's otherwise too close to tell if one is within that margin. Signs are counted likewise. A percentage is null where the mean size is within the margin. Agreement between methods doesn't show that they're right.", "quantities": [{"quantity": "the adsorption energy, in eV", "methods_and_checks": ["Plane-wave PAW DFT on slabs in VASP 6.6.1, with no zero-point terms. A learned potential proposed the structures, r²SCAN+rVV10 converged them, and any other method is a single point on those. Where 17 saddles from the same search were set against experiments, mostly for small molecules on silicon and metals, r²SCAN+rVV10's energy from the gas was off by 0.38 eV on average (70% of their mean size), and too low in 16. Against seven measured activation energies of eliminations from silanes, halodisilanes and germanes in the gas, r²SCAN+rVV10 with zero-point terms was off by 0.18 eV on average (8%), and missed our mark on the changes between like reactions (0.28 eV off, or about 100% of their mean size). On those molecules ωB97M-V (7%) and CCSD(T) (5%) met our marks. The highest step of one atom's removal didn't predict the measured activation energies of eight whole etches of Si and SiO₂, and missed our mark. Three of those, all by halogens or their atoms, had a stage for which no path to a stable product was found, and the other five were off by 0.8 eV on average (about 80%). These checks, and any counts of repeated searches, are from calculations in our DFT code, another code. The quickest 26 of 28 steps that were searched afresh in both codes had the same sort of outcome, though in one a search found only a part of the path. Their r²SCAN+rVV10 barriers and other energies differed by a mean 0.018 eV (under 2%), and by at most 0.05 eV but for two reaction energies (0.13 and 0.28 eV), whose searches probably found different products. The other 2 weren't compared. RPBE has no dispersion term, so can put a state that dispersion binds, as it does a large adsorbed molecule, far too high. The methods' agreement is therefore also counted without it."], "members": [{"member": "H₂O", "note": "Its own record lists a doubt. Its path passes a lower adduct in which the bond stays as a dative one (intermediate 2, 0.49 eV below the product in r²SCAN+rVV10 with the relay still bound, and perhaps far less without it), and like steps that are written as additions stop at that adduct.", "r²SCAN+rVV10": -1.71, "HSE06-D3(BJ)": -1.43, "rev-vdW-DF2": -1.48, "RPBE": -0.67}, {"member": "none", "note": "Its own record lists a doubt. Its path passes a lower adduct in which the bond stays as a dative one (intermediate 1, 0.11 eV below the product in r²SCAN+rVV10), and like steps that are written as additions stop at that adduct.", "r²SCAN+rVV10": -0.78, "HSE06-D3(BJ)": -0.58, "rev-vdW-DF2": -0.64, "RPBE": -0.16}], "agreement": {"margin": 0.03, "all methods but RPBE": {"on_each_member's_sign": {"agree": 2, "disagree": 0}, "on_each_pair's_order": {"agree": 1, "disagree": 0}}, "all methods": {"on_each_member's_sign": {"agree": 2, "disagree": 0}, "on_each_pair's_order": {"agree": 1, "disagree": 0}}, "HSE06-D3(BJ) against r²SCAN+rVV10": {"on_each_member's_sign": {"agree": 2, "disagree": 0}, "on_each_pair's_order": {"agree": 1, "disagree": 0}, "mean_difference": 0.24, "mean_absolute_difference_as_percent_of_the_mean_size": 19.3, "mean_absolute_difference_in_changes_between_members_as_percent_of_their_mean_size": 8.6}, "rev-vdW-DF2 against r²SCAN+rVV10": {"on_each_member's_sign": {"agree": 2, "disagree": 0}, "on_each_pair's_order": {"agree": 1, "disagree": 0}, "mean_difference": 0.185, "mean_absolute_difference_as_percent_of_the_mean_size": 14.9, "mean_absolute_difference_in_changes_between_members_as_percent_of_their_mean_size": 9.7}, "RPBE against r²SCAN+rVV10": {"on_each_member's_sign": {"agree": 2, "disagree": 0}, "on_each_pair's_order": {"agree": 1, "disagree": 0}, "mean_difference": 0.83, "mean_absolute_difference_as_percent_of_the_mean_size": 66.7, "mean_absolute_difference_in_changes_between_members_as_percent_of_their_mean_size": 45.2}}}, {"quantity": "the reaction energy, in eV", "methods_and_checks": ["Plane-wave PAW DFT on slabs in VASP 6.6.1, with no zero-point terms. A learned potential proposed the structures, r²SCAN+rVV10 converged them, and any other method is a single point on those. Where 17 saddles from the same search were set against experiments, mostly for small molecules on silicon and metals, r²SCAN+rVV10's energy from the gas was off by 0.38 eV on average (70% of their mean size), and too low in 16. Against seven measured activation energies of eliminations from silanes, halodisilanes and germanes in the gas, r²SCAN+rVV10 with zero-point terms was off by 0.18 eV on average (8%), and missed our mark on the changes between like reactions (0.28 eV off, or about 100% of their mean size). On those molecules ωB97M-V (7%) and CCSD(T) (5%) met our marks. The highest step of one atom's removal didn't predict the measured activation energies of eight whole etches of Si and SiO₂, and missed our mark. Three of those, all by halogens or their atoms, had a stage for which no path to a stable product was found, and the other five were off by 0.8 eV on average (about 80%). These checks, and any counts of repeated searches, are from calculations in our DFT code, another code. The quickest 26 of 28 steps that were searched afresh in both codes had the same sort of outcome, though in one a search found only a part of the path. Their r²SCAN+rVV10 barriers and other energies differed by a mean 0.018 eV (under 2%), and by at most 0.05 eV but for two reaction energies (0.13 and 0.28 eV), whose searches probably found different products. The other 2 weren't compared. RPBE has no dispersion term, so can put a state that dispersion binds, as it does a large adsorbed molecule, far too high. The methods' agreement is therefore also counted without it. A relay comes back unchanged, so it can't change this energy. Any differences here only show which forms of the surface and the product each case's search found."], "members": [{"member": "H₂O", "note": "Its own record lists a doubt. Its path passes a lower adduct in which the bond stays as a dative one (intermediate 2, 0.49 eV below the product in r²SCAN+rVV10 with the relay still bound, and perhaps far less without it), and like steps that are written as additions stop at that adduct. It's to the lowest product found. The path's own is -0.65 eV in r²SCAN+rVV10. The lowest product also has Hf81–O98 and Hf81–O105 formed, and O57–Hf81 parted, which its energy includes.", "r²SCAN+rVV10": -0.71, "HSE06-D3(BJ)": -0.54, "rev-vdW-DF2": -0.61, "RPBE": -0.47}, {"member": "none", "note": "Its own record lists a doubt. Its path passes a lower adduct in which the bond stays as a dative one (intermediate 1, 0.11 eV below the product in r²SCAN+rVV10), and like steps that are written as additions stop at that adduct. It's to the lowest product found. The path's own is -0.65 eV in r²SCAN+rVV10. The lowest product also has Hf81–O98 and Hf81–O105 formed, and O57–Hf81 parted, which its energy includes.", "r²SCAN+rVV10": -0.71, "HSE06-D3(BJ)": -0.54, "rev-vdW-DF2": -0.61, "RPBE": -0.47}], "agreement": {"margin": 0.03, "all methods but RPBE": {"on_each_member's_sign": {"agree": 2, "disagree": 0}, "on_each_pair's_order": {"agree": 0, "disagree": 0, "too_close_to_tell": 1}}, "all methods": {"on_each_member's_sign": {"agree": 2, "disagree": 0}, "on_each_pair's_order": {"agree": 0, "disagree": 0, "too_close_to_tell": 1}}, "HSE06-D3(BJ) against r²SCAN+rVV10": {"on_each_member's_sign": {"agree": 2, "disagree": 0}, "on_each_pair's_order": {"agree": 0, "disagree": 0, "too_close_to_tell": 1}, "mean_difference": 0.17, "mean_absolute_difference_as_percent_of_the_mean_size": 23.9, "mean_absolute_difference_in_changes_between_members_as_percent_of_their_mean_size": null}, "rev-vdW-DF2 against r²SCAN+rVV10": {"on_each_member's_sign": {"agree": 2, "disagree": 0}, "on_each_pair's_order": {"agree": 0, "disagree": 0, "too_close_to_tell": 1}, "mean_difference": 0.1, "mean_absolute_difference_as_percent_of_the_mean_size": 14.1, "mean_absolute_difference_in_changes_between_members_as_percent_of_their_mean_size": null}, "RPBE against r²SCAN+rVV10": {"on_each_member's_sign": {"agree": 2, "disagree": 0}, "on_each_pair's_order": {"agree": 0, "disagree": 0, "too_close_to_tell": 1}, "mean_difference": 0.24, "mean_absolute_difference_as_percent_of_the_mean_size": 33.8, "mean_absolute_difference_in_changes_between_members_as_percent_of_their_mean_size": null}}}]}